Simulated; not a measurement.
{"formula": "Cu2Si", "space_group": "Cmmm", "property": "orbital make-up of the electronic states", "method": {"name": "r²SCAN, with Löwdin's projections of the states", "program": "our DFT code", "known_error": "In our tests on 61 crystals, our DFT code and VASP agreed within 0.05 eV on a centre and 1 point on a share nine times in ten, but another choice of orbitals often changes a share by 10 to 60% of itself, and typically moves a centre by 0.1 eV, or by 0.3 for an early metal's d and 0.7 for a metal's p."}, "notes": ["Our DFT code projects the states on free atoms' orbitals, made orthogonal by Löwdin's method, and our own script averages over energy, so counts and shares are approximate.", "A shell's centre is the mean energy of the middle 80% of its filled states, over all its element's atoms, and its marks are the means around their 10% and 90% points. Its count includes its share of the bonds, so a formally empty shell has one too.", "Energies are from the Fermi level, and states are counted down to −12 eV, or −17 for Si 3p. A shell may have gaps between its marks, so its centre is a mean and needn't be a level. Weight in a distant band can pull a mark far out, and the centre too.", "Densities of states are of both spins, and are converged to about 5%, except beside narrow peaks and in dips. Those at the Fermi level are averaged over about 0.1 eV, so beside a steep edge they take in its tail.", "The rest of the states lies in shells that aren't named, such as most elements' outer s, or in no orbital, as between the atoms. Most metals' empty p shells aren't projected on, so their neighbours' counts and shares take in part of that weight."], "caution": "The crystal's structure or ground state is in some doubt; see the notes after the results.", "structure": {"cell": {"a": 3.583, "b": 10.948, "c": 3.643}, "sites": [["Cu", "2a", 0, 0, 0], ["Cu", "2c", 0.5, 0, 0.5], ["Cu", "4i", 0, 0.331, 0], ["Si", "4j", 0, 0.1638, 0.5]], "relaxed_in": "r²SCAN", "starting_structure": "a calculated one from the Alexandria database"}, "values": {"filled_shells": {"Cu 3d": {"electrons_per_atom": 9.7, "centre_eV": -3.95, "lower_mark_eV": -5.5, "upper_mark_eV": -2.6}, "Si 3p": {"electrons_per_atom": 3.2, "centre_eV": -4.94, "lower_mark_eV": -9.2, "upper_mark_eV": -1.0}}, "states_at_the_fermi_level_per_eV_per_atom": 0.26, "mean_states_per_eV_per_atom_in_ranges_from_the_fermi_level": {"−1.5 to 0 eV": 0.3, "−0.3 to 0 eV": 0.26, "0 to 0.3 eV": 0.24, "0 to 1.5 eV": 0.26}, "shares_at_the_fermi_level_percent": {"Si 3p": 41, "Cu 3d": 24, "the rest": 35}, "states_at_the_fermi_level_per_eV_per_atom_of_its_element": {"Cu 3d": 0.093, "Si 3p": 0.31}}, "ground_state": {"method": "r²SCAN", "program": "our DFT code", "energy_above_hull_meV_per_atom": 105, "magnetic_order": "none"}, "notes_on_the_results": {"notes": ["Within 1.5 eV of the Fermi level the density of states, per eV and atom and averaged over about 0.1 eV, is highest (0.40) at the lower end of that range. Within 1.5 eV of the Fermi level it is lowest (0.24) at +0.25 eV.", "The remaining notes are on the crystal's structure and ground state.", "Another structure of this formula, one from Alexandria in space group P-62m, lies 9 meV per atom below the crystal."]}, "run_times": {"this_property": ["Our DFT code, r²SCAN single point with density of states (6 atoms, 10×10×10 k-mesh, 6,498-point k-mesh for the density of states): 15 s on 16 vCPUs (AMD EPYC)."]}}